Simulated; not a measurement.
{"formula": "Li4As2O7", "space_group": "P-1", "property": "large polarons", "method": {"name": "r²SCAN, by Fröhlich's model and Feynman's solution of it, from the band masses, the Born charges and the vibrations at Γ", "program": "dft", "known_error": "In our tests on six simple semiconductors and halides, the electrons' coupling lay within 20% of the value that follows from measurements in five (listed by Devreese, arXiv:cond-mat/0004497) and was half of it in CuCl (whose measured phonon we took from memory), and holes, edges of d or f bands and compounds of Pb, Bi or Po weren't tested."}, "notes": ["Spin–orbit coupling is left out. Where an edge is made of the levels of As, other than s levels, it can change that carrier's mass severalfold, and the other values change with the mass.", "Masses are in electron masses, at the polar phonons' energy from each band edge, and α is the Fröhlich coupling. The model leaves out short-range forces, which can trap a carrier whatever its α.", "Here k is in the reciprocal vectors of the cell that is given.", "The remaining notes are on the crystal's structure and ground state.", "The gap in r²SCAN is typically 20 to 30% too narrow, by our tests."], "structure": {"cell": {"a": 5.272, "b": 7.855, "c": 8.142, "alpha": 63.48, "beta": 89.63, "gamma": 89.53}, "sites": [["Li", "2i", 0.1827, 0.3669, 0.0193], ["Li", "2i", 0.1898, 0.5245, 0.5963], ["Li", "2i", 0.3113, 0.2375, 0.4552], ["Li", "2i", 0.3145, 0.8173, 0.7463], ["As", "2i", 0.1821, 0.945, 0.3235], ["As", "2i", 0.3193, 0.6512, 0.1756], ["O", "2i", 0.1303, 0.052, 0.6528], ["O", "2i", 0.1786, 0.4944, 0.3702], ["O", "2i", 0.1923, 0.6374, 0.9935], ["O", "2i", 0.2459, 0.8821, 0.1443], ["O", "2i", 0.3108, 0.1618, 0.2495], ["O", "2i", 0.3234, 0.7793, 0.5123], ["O", "2i", 0.3682, 0.3776, 0.814]], "relaxed_in": "r²SCAN", "starting_structure": "a calculated one from the Materials Cloud three-dimensional crystals database, as copied in the data set Massive Atomic Diversity"}, "values": {"electron_frohlich_coupling": 2.07, "electron_polaron_binding_meV": 168, "electron_polaron_mass_m_e": 0.95, "hole_frohlich_coupling": 6.7, "hole_polaron_binding_meV": null, "hole_polaron_mass_m_e": null, "mean_longitudinal_polar_phonon_meV": 79}, "ground_state": {"method": "r²SCAN", "program": "dft", "energy_above_hull_meV_per_atom": 8, "magnetic_order": "none"}, "notes_on_the_results": {"notes": ["ε∞ is 2.62 and ε₀ is 5.49, and 1/ε∞ − 1/ε₀, as a mean over directions, is 0.197. The longitudinal polar modes that screen most lie between 56 and 116 meV.", "Electrons, at Γ: the conductivity mass is 0.63, and α uses ⟨√m⟩² = 0.62. Summed over the polar modes, α is 2.07, and with a mean phonon of 79 meV the length √(ħ/2mω) is 8.8 Å. The polaron is bound by 168 meV, and its mass is 0.95.", "Holes, at the zone-boundary point k = (0, 0.5, 0.5): the conductivity mass is 7.0, and α uses ⟨√m⟩² = 6.5. Summed over the polar modes, α is 6.70, and with a mean phonon of 79 meV the length √(ħ/2mω) is 2.7 Å. The polaron is bound by 607 meV, and its mass is 120. With the band's anisotropy, the coupling adds to the polaron's mass, to first order, as α = 8.34 would in a round band. By direction and band, the masses run from about 2.2 to 19 or more, so one mass stands for them only roughly. The polaron's binding and mass count as no value, since so strongly coupled a carrier may well trap itself and hop, which a large polaron's model doesn't describe. The conductivity mass and the polaron's mass are unsure, since they depend on how the band is interpolated and averaged between the calculated directions. At Γ the valence bands are within 0.05 eV of this edge, so these carriers' values are rough.", "Each band within 0.12 eV of an edge is calculated out to 0.4 Å⁻¹ from it, and interpolated smoothly between the calculated directions. The conductivity mass is from the carriers' mean squared speed in those bands, by Boltzmann's weights. Their kT is set to two fifths of the phonons' energy, so that a parabolic band's current would be carried at that energy.", "For the coupling and the range of masses, a band is taken as a parabola in each direction, which understates α and the polaron's mass where it flattens further out. Where it doesn't reach the phonons' energy, the parabola is fitted where it comes nearest to that, and is rough. In the coupling, a split-off band counts by its Boltzmann factor at 300 K, or is left out if it's over 0.04 eV away and flat in some direction. A polaron's mass is the conductivity mass times the factor that Feynman's whole solution gives for the ellipsoid that best fits its band."]}, "run_times": {"this_property": ["r²SCAN DFPT Γ-point phonons, permittivity and Born charges with their ground state (26 atoms, 36 k-points, further k-points of its own for the field's response): 6 s on one H100 GPU.", "r²SCAN single point with band energies, 2 runs (26 atoms, 36 k-points, bands at 189 k-points): 20 to 26 s each on 16 vCPUs (Intel Xeon).", "Together these used 12 vCPU-minutes and 6 s of an H100."]}}